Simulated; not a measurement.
{"formula": "La4Ir2Cu", "space_group": "C2/m", "property": "orbital make-up of the electronic states", "method": {"name": "r²SCAN, with Löwdin's projections of the states", "program": "our DFT code", "known_error": "In our tests on 61 crystals, our DFT code and VASP agreed within 0.05 eV on a centre and 1 point on a share nine times in ten, but another choice of orbitals often changes a share by 10 to 60% of itself, and typically moves a centre by 0.1 eV, or by 0.3 for an early metal's d and 0.7 for a metal's p."}, "notes": ["Our DFT code projects the states on free atoms' orbitals, made orthogonal by Löwdin's method, and our own script averages over energy, so counts and shares are approximate.", "A shell's centre is the mean energy of the middle 80% of its filled states, over all its element's atoms, and its marks are the means around their 10% and 90% points. Its count includes its share of the bonds, so a formally empty shell has one too.", "Energies are from the Fermi level, and states are counted down to −12 eV, or −17 for La 5d. A shell may have gaps between its marks, so its centre is a mean and needn't be a level. Weight in a distant band can pull a mark far out, and the centre too.", "Densities of states are of both spins, and are converged to about 5%, except beside narrow peaks and in dips. Those at the Fermi level are averaged over about 0.1 eV, so beside a steep edge they take in its tail.", "The rest of the states lies in shells that aren't named, such as most elements' outer s, or in no orbital, as between the atoms. Most metals' empty p shells aren't projected on, so their neighbours' counts and shares take in part of that weight.", "The d shell of La is wide enough to take in part of the neighbours' states, so its weight in the filled states and at the Fermi level can be too high.", "The f shell of La is empty in the free atom, so its count is mixed in from other states, and its weight in the filled states and at the Fermi level depends much on the projection.", "These states are calculated without spin–orbit coupling, which would split Ir 5d."], "structure": {"cell": {"a": 14.047, "b": 4.388, "c": 7.562, "beta": 119.48}, "sites": [["La", "4i", 0.1553, 0, 0.7918], ["La", "4i", 0.3827, 0, 0.6712], ["Ir", "4i", 0.2114, 0, 0.2199], ["Cu", "2a", 0, 0, 0]], "relaxed_in": "r²SCAN", "starting_structure": "a calculated one from the Alexandria database"}, "values": {"filled_shells": {"La 5d": {"electrons_per_atom": 2.1, "centre_eV": -2.1, "lower_mark_eV": -3.8, "upper_mark_eV": -0.3}, "La 4f": {"electrons_per_atom": 0.2, "centre_eV": -2.24, "lower_mark_eV": -3.4, "upper_mark_eV": -0.3}, "Ir 5d": {"electrons_per_atom": 8.0, "centre_eV": -2.77, "lower_mark_eV": -3.6, "upper_mark_eV": -1.9}, "Cu 3d": {"electrons_per_atom": 9.7, "centre_eV": -3.13, "lower_mark_eV": -3.8, "upper_mark_eV": -2.1}}, "states_at_the_fermi_level_per_eV_per_atom": 0.76, "mean_states_per_eV_per_atom_in_ranges_from_the_fermi_level": {"−1.5 to 0 eV": 0.61, "−0.3 to 0 eV": 0.76, "0 to 0.3 eV": 0.76, "0 to 1.5 eV": 1.06}, "shares_at_the_fermi_level_percent": {"La 5d": 63, "Ir 5d": 7, "La 4f": 6, "Cu 3d": 1, "the rest": 24}, "states_at_the_fermi_level_per_eV_per_atom_of_its_element": {"La 5d": 0.83, "La 4f": 0.074, "Ir 5d": 0.18, "Cu 3d": 0.078}}, "ground_state": {"method": "r²SCAN", "program": "our DFT code", "energy_above_hull_meV_per_atom": 25, "magnetic_order": "none"}, "notes_on_the_results": {"notes": ["Within 1.5 eV of the Fermi level the density of states, per eV and atom and averaged over about 0.1 eV, is highest (1.56) at the upper end of that range. Within 1.5 eV of the Fermi level it is lowest (0.41) at −0.70 eV."]}, "run_times": {"this_property": ["Our DFT code, r²SCAN single point with density of states (7 atoms, 486 k-points, 2,560-point k-mesh for the density of states): 59 s on 16 vCPUs (Intel Xeon)."]}}